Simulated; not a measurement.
{"film": "amorphous In–Ga oxide (In:Ga = 1:1)", "defect": "one added H", "method": "Plane-wave PAW DFT in VASP 6.6.1, with the potentials In_d, Ga_d_GW, Zn, O and H, at 450 eV, in a periodic amorphous cell of about 72 metal atoms, made self-consistent at the one k-point (¼, ¼, ¼). Each run begins with a rough one in PBEsol, which in a charged cell gives a BRMIX warning, as it starts from neutral atoms. Every run is a single point at a structure that r²SCAN relaxed in our DFT code, in a cell that a learned potential had quenched. A defect's structure is a minimum from a search about one site. It needn't be the lowest there, nor its charge the stable one. The cell has one defect for about 100 O, and a uniform background cancels any charge. Its O are matched to the perfect film's by the least movement, which also names any vacant site, and a distance from the defect is from the nearest of that site and its H. The O K edge is the absorption of X-rays by one O's 1s electron, in the dipole approximation, as the mean of three polarisations. The cell is made self-consistent, without spin, with a whole 1s electron or half of one taken from that O and from the cell, in the meta-GGA r²SCAN or LAK. With that density held, the empty levels are found at four special k-points. A line's energy is its level, plus the cost in total energy of the whole hole in the same functional, plus one constant for each method, which puts crystalline ZnO's highest peak at 537.6 eV, the median of seven published spectra, which span 1.1 eV. Lines are Gaussians, 1 eV wide at half height, and there are no vibrations or excitations of a second electron. Everything is for 528 to 548 eV. The edge is where the cross-section first reaches 0.25 Mb, the mean energy is weighted by it, and a peak is a maximum that stands out by 3% of the highest. An initial-state shift is the depth of r²SCAN's 1s level with no hole, less the mean in the perfect cell. For that, the levels of the half of the atoms that lie furthest from the defect are aligned with the perfect cell's. The O is the hydroxyl's, or at a vacancy the one within 4 Å whose level the vacancy changes most, up or down. It's compared with the O at the same site of the perfect film. A film's spectrum would be the mean over all its O. The initial-state shifts aren't corrected for the charged defect's periodic images or background. In, Ga and Zn count as bonded to O within 2.65, 2.35 and 2.5 Å, and to H within 2.45, 2.2 and 2.25, and H to O within 1.3.", "film's_making": "The film is modelled by 8 cubic, periodic and stoichiometric cells of 180 atoms, with no surface and no hydrogen of their own. A learned potential cooled each from a melt, at 10 K/ps from 1,900 to 700 K, at no pressure. r²SCAN relaxed the cells to zero pressure, though a cube keeps a shear stress of about 1 GPa, and aged them: it put a vacancy (neutral, and +2) or a proton at each O, or a hydride beside each metal atom, relaxed, undid that and relaxed again, and kept any form that was over 0.04 eV lower with no O–O or metal–metal bond. A wider search can still find lower ones. A sputtered or ALD film isn't made so, and its structure may differ.", "known_errors": "At three sites in r²SCAN with a whole hole, a 3×3×3 mesh in place of the four k-points changed the cross-section by 1% on average, and moved the edge and peaks by at most 0.1 eV, though a faint peak can come or go. No larger cell was tried, and no second code has repeated a spectrum.", "lab_check": "Six measured peaks of crystalline β-Ga₂O₃, In₂O₃ and Mg(OH)₂ were compared with our nearest ones. On the scale that we had fixed beforehand, from the highest peaks of ZnO and MgO, r²SCAN's with a whole hole were 1.0 eV off on average, or 30% of the peaks' spacing, which misses our bar of 15%. That matched different peaks of MgO, so after seeing the spectra we set the scale here on ZnO alone. On it the miss is 0.5 eV (15%) with a whole hole in either functional, which is no fresh test. Half a hole does as well on the oxides, but gives no separate first peak in the hydroxide. The heights weren't checked, and we found no measured spectrum of a film like these or of a defect.", "series": "O K edges: added H atoms in amorphous In–Ga oxide (In:Ga = 1:1)", "cell": {"name": "cell 1, site 78", "atoms_with_no_defect": "In36 Ga36 O108", "side_Å": 13.14, "film's_density_g/cm³": 6.02}, "charge": "+1", "hydrogen_is": "a hydroxyl", "atoms_within_4_Å_of_the_defect_or_described_below,_by_their_numbers_in_this_cell,_xyz_in_Å": "H 180: 0.00 0.00 0.00; O 130: -0.83 0.54 0.05; O 79: 0.80 -1.51 -0.48; Ga 37: -1.71 0.39 -1.67; In 9: -1.41 0.45 2.09; In 19: -0.94 -2.40 0.37; O 154: -0.38 -1.42 2.23; O 81: 2.31 0.04 1.50; In 32: 1.44 -0.84 -2.34; O 103: -2.09 -1.63 -1.38; O 95: -0.42 0.07 -2.98; O 176: 0.11 1.75 2.64; In 5: 2.51 -1.91 0.62; O 78: 2.03 1.25 -2.55; O 87: -1.55 2.31 -2.31; O 122: -3.48 0.51 -1.25; Ga 57: 3.66 0.68 0.44; Ga 36: 1.80 0.75 3.21; O 85: 3.62 -0.73 -0.79; Ga 43: 0.35 3.38 1.67; O 178: 2.04 3.11 1.18; In 6: 0.32 2.06 -3.38; O 155: -1.20 3.72 0.76", "about_this_form": ["A wider search in r²SCAN has since found a lower form at this site and charge."], "O": "atom 130", "is": "a hydroxyl's O", "neighbours_(and_how_many_O_each_metal_has)": "Ga at 1.93 Å (5 O), In at 2.12 Å (5 O); H at 0.993 Å", "from_the_defect_Å": 0.99, "in_the_perfect_film": "Ga at 1.85 Å (5 O), In at 2.01 Å (5 O), In at 2.25 Å (6 O)", "moved_from_there_Å": 0.53, "initial-state_shift_in_r²SCAN_eV": 1.02, "of_which_the_change_from_the_perfect_film_eV": 1.49, "absorption_in_the_perfect_film": {"cross-section_in_Mb_at_every_0.5_eV_from_528_eV": {"r²SCAN, whole hole": "0.00 0.00 0.00 0.00 0.02 0.08 0.17 0.26 0.34 0.44 0.56 0.69 0.77 0.75 0.72 0.81 0.98 1.00 0.85 0.68 0.59 0.59 0.61 0.55 0.51 0.54 0.56 0.54 0.44 0.35 0.34 0.35 0.32 0.29 0.29 0.31 0.34 0.39 0.39 0.36 0.34", "r²SCAN, half a hole": "0.00 0.00 0.00 0.01 0.05 0.11 0.19 0.27 0.36 0.45 0.54 0.62 0.64 0.67 0.77 0.94 1.10 1.13 0.97 0.81 0.78 0.83 0.77 0.66 0.66 0.71 0.74 0.67 0.54 0.49 0.49 0.43 0.37 0.34 0.34 0.36 0.40 0.43 0.42 0.38 0.37", "LAK, whole hole": "0.00 0.00 0.00 0.00 0.03 0.09 0.17 0.26 0.34 0.44 0.56 0.70 0.78 0.75 0.74 0.83 0.98 0.97 0.78 0.62 0.56 0.55 0.57 0.51 0.48 0.51 0.54 0.53 0.45 0.36 0.35 0.35 0.31 0.28 0.28 0.30 0.34 0.38 0.39 0.36 0.33"}, "peaks_in_eV_(and_Mb)": {"r²SCAN, whole hole": "534.1 (0.78), 536.3 (1.02), 538.9 (0.61), 541.1 (0.57), 546.8 (0.40)", "r²SCAN, half a hole": "536.3 (1.14), 538.5 (0.83), 540.9 (0.74), 546.5 (0.43)", "LAK, whole hole": "534.0 (0.78), 536.2 (1.01), 541.2 (0.55), 546.8 (0.39)"}, "edge_eV": {"r²SCAN, whole hole": 531.44, "r²SCAN, half a hole": 531.37, "LAK, whole hole": 531.45}, "mean_energy_eV": {"r²SCAN, whole hole": 538.5, "r²SCAN, half a hole": 538.76, "LAK, whole hole": 538.46}}, "absorption_with_the_defect": {"cross-section_in_Mb_at_every_0.5_eV_from_528_eV": {"r²SCAN, whole hole": "0.00 0.00 0.00 0.00 0.00 0.00 0.00 0.00 0.04 0.13 0.21 0.28 0.36 0.43 0.48 0.59 0.76 0.88 0.99 1.15 1.44 1.63 1.48 1.04 0.77 0.66 0.63 0.60 0.55 0.47 0.44 0.44 0.40 0.34 0.31 0.32 0.37 0.40 0.35 0.29 0.30", "r²SCAN, half a hole": "0.00 0.00 0.00 0.00 0.00 0.00 0.00 0.01 0.06 0.15 0.24 0.32 0.38 0.39 0.38 0.42 0.51 0.57 0.68 0.81 0.87 1.07 1.41 1.68 1.58 1.21 0.99 0.95 0.83 0.72 0.68 0.63 0.57 0.48 0.43 0.43 0.48 0.47 0.40 0.39 0.39", "LAK, whole hole": "0.00 0.00 0.00 0.00 0.00 0.00 0.00 0.00 0.03 0.12 0.20 0.27 0.35 0.43 0.49 0.61 0.79 0.91 0.97 1.12 1.43 1.57 1.41 1.01 0.73 0.63 0.60 0.58 0.55 0.49 0.46 0.46 0.41 0.35 0.31 0.32 0.35 0.39 0.36 0.30 0.30"}, "peaks_in_eV_(and_Mb)": {"r²SCAN, whole hole": "538.5 (1.63), 546.4 (0.40)", "r²SCAN, half a hole": "539.6 (1.69), 546.2 (0.49)", "LAK, whole hole": "538.5 (1.57), 546.6 (0.39)"}, "edge_eV": {"r²SCAN, whole hole": 533.25, "r²SCAN, half a hole": 533.07, "LAK, whole hole": 533.38}, "mean_energy_eV": {"r²SCAN, whole hole": 539.53, "r²SCAN, half a hole": 540.27, "LAK, whole hole": 539.54}}, "change_from_the_perfect_film_eV": {"edge": {"r²SCAN, whole hole": 1.81, "r²SCAN, half a hole": 1.7, "LAK, whole hole": 1.93}, "mean energy": {"r²SCAN, whole hole": 1.03, "r²SCAN, half a hole": 1.51, "LAK, whole hole": 1.09}}, "run_times": ["r²SCAN ground state, with core levels and field gradients, in VASP, 2 runs (180 to 181 atoms): 832 to 892 s each on 16 vCPUs (AMD EPYC).", "r²SCAN single point with a core hole, and its absorption at that density, in VASP, 2 runs (180 to 181 atoms): 2,159 to 2,242 s each on 16 vCPUs (Intel Xeon).", "r²SCAN single point with half a core hole, and its absorption at that density, in VASP, 2 runs (180 to 181 atoms): 1,476 to 5,369 s each on 16 vCPUs (AMD EPYC).", "LAK single point with a core hole, and its absorption at that density, in VASP, 2 runs (180 to 181 atoms): 1,723 to 2,743 s each on 16 vCPUs (AMD EPYC).", "LAK ground state, with core levels and field gradients, in VASP, 2 runs (180 to 181 atoms): 789 to 1,675 s each on 16 vCPUs (AMD EPYC, Intel Xeon)."]}